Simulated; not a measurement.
{"series": "Core levels after a step on α-cristobalite SiO₂(101) with 4.9 single silanols per nm²: first HfCp(NMe₂)₃ binds at O–H and loses NMe₂ as HNMe₂; and in this step HY replaces the grafted group's Cp with Y, releasing CpH", "what_changes": "the molecule HY", "about": "These values are gathered from the members' own records, and the series may have further members that aren't given here. A pair of members is compared in the methods that have both. The methods disagree on it if two put it in opposite orders, each by more than any stated margin, and it's otherwise too close to tell if one is within that margin. Signs are counted likewise. A percentage is null where the mean size is within the margin. Agreement between methods doesn't show that they're right.", "quantities": [{"quantity": "Hf 4f7/2 binding energy from the clean face's vacuum level, in eV", "methods_and_checks": ["Plane-wave PAW DFT in VASP 6.6.1, as the difference of total energies with and without a core hole, corrected on a surface for the hole's periodic images. Each functional takes the same structure, which r²SCAN+rVV10 in our DFT code relaxed, mostly from a learned potential's proposal. Each element's binding energies are tied to one measured line, so the functionals' agreement on their size shows little, and it's their changes between members that test them. The runs have a frozen core, and on our test molecules r²SCAN's 2p shifts of Al, Si, P and S were on average 6 to 7% larger than all-electron PySCF's, by up to 0.6 eV, and some metals' were off by as large a share or more. A small shift whose initial- and final-state parts nearly cancel can be off by a larger one. A member with unlike atoms of an element gives the sort that its note names. Unless the quantity names an element, that atom can be of another element from one member to the next, as the one that binds comes first. Outside metals each face has its own zero, its vacuum level, so a change of binding energy between faces includes that of their potentials, and spectra wouldn't show it as it stands. Members can differ in their site and coverage, and their own records have the known errors."], "members": [{"member": "H₂O", "note": "4f7/2 of Hf in C4H13HfN2O, bonded to 2 N and O, and to 2 O of the surface; its sort is unchecked against measurements", "r²SCAN": 21.82, "HSE06": 21.83, "PBEsol": 21.5}, {"member": "NH₃", "note": "4f7/2 of Hf in C4H14HfN3, bonded to 3 N, and to 2 O of the surface; its sort is unchecked against measurements", "r²SCAN": 21.08, "HSE06": 21.08, "PBEsol": 20.77}], "agreement": {"margin": 0.1, "all methods": {"on_each_member's_sign": {"agree": 2, "disagree": 0}, "on_each_pair's_order": {"agree": 1, "disagree": 0}}, "HSE06 against r²SCAN": {"on_each_member's_sign": {"agree": 2, "disagree": 0}, "on_each_pair's_order": {"agree": 1, "disagree": 0}, "mean_difference": 0.005, "mean_absolute_difference_as_percent_of_the_mean_size": 0.0, "mean_absolute_difference_in_changes_between_members_as_percent_of_their_mean_size": 1.4}, "PBEsol against r²SCAN": {"on_each_member's_sign": {"agree": 2, "disagree": 0}, "on_each_pair's_order": {"agree": 1, "disagree": 0}, "mean_difference": -0.315, "mean_absolute_difference_as_percent_of_the_mean_size": 1.5, "mean_absolute_difference_in_changes_between_members_as_percent_of_their_mean_size": 1.4}}}, {"quantity": "N 1s binding energy from the clean face's vacuum level, in eV", "methods_and_checks": ["Plane-wave PAW DFT in VASP 6.6.1, as the difference of total energies with and without a core hole, corrected on a surface for the hole's periodic images. Each functional takes the same structure, which r²SCAN+rVV10 in our DFT code relaxed, mostly from a learned potential's proposal. Each element's binding energies are tied to one measured line, so the functionals' agreement on their size shows little, and it's their changes between members that test them. The runs have a frozen core, and on our test molecules r²SCAN's 2p shifts of Al, Si, P and S were on average 6 to 7% larger than all-electron PySCF's, by up to 0.6 eV, and some metals' were off by as large a share or more. A small shift whose initial- and final-state parts nearly cancel can be off by a larger one. A member with unlike atoms of an element gives the sort that its note names. Unless the quantity names an element, that atom can be of another element from one member to the next, as the one that binds comes first. Outside metals each face has its own zero, its vacuum level, so a change of binding energy between faces includes that of their potentials, and spectra wouldn't show it as it stands. Members can differ in their site and coverage, and their own records have the known errors."], "members": [{"member": "H₂O", "note": "1s of N in C4H13HfN2O, bonded to 2 C and Hf; its sort is unchecked against measurements", "r²SCAN": 403.57, "HSE06": 403.61, "PBEsol": 403.77}, {"member": "NH₃", "note": "1s of N in C4H14HfN3, bonded to 2 H and Hf; its sort is unchecked against measurements", "r²SCAN": 403.42, "HSE06": 403.46, "PBEsol": 403.46}], "agreement": {"margin": 0.1, "all methods": {"on_each_member's_sign": {"agree": 2, "disagree": 0}, "on_each_pair's_order": {"agree": 1, "disagree": 0}}, "HSE06 against r²SCAN": {"on_each_member's_sign": {"agree": 2, "disagree": 0}, "on_each_pair's_order": {"agree": 1, "disagree": 0}, "mean_difference": 0.04, "mean_absolute_difference_as_percent_of_the_mean_size": 0.0, "mean_absolute_difference_in_changes_between_members_as_percent_of_their_mean_size": 0.0}, "PBEsol against r²SCAN": {"on_each_member's_sign": {"agree": 2, "disagree": 0}, "on_each_pair's_order": {"agree": 1, "disagree": 0}, "mean_difference": 0.12, "mean_absolute_difference_as_percent_of_the_mean_size": 0.0, "mean_absolute_difference_in_changes_between_members_as_percent_of_their_mean_size": 106.7}}}, {"quantity": "C 1s binding energy from the clean face's vacuum level, in eV", "methods_and_checks": ["Plane-wave PAW DFT in VASP 6.6.1, as the difference of total energies with and without a core hole, corrected on a surface for the hole's periodic images. Each functional takes the same structure, which r²SCAN+rVV10 in our DFT code relaxed, mostly from a learned potential's proposal. Each element's binding energies are tied to one measured line, so the functionals' agreement on their size shows little, and it's their changes between members that test them. The runs have a frozen core, and on our test molecules r²SCAN's 2p shifts of Al, Si, P and S were on average 6 to 7% larger than all-electron PySCF's, by up to 0.6 eV, and some metals' were off by as large a share or more. A small shift whose initial- and final-state parts nearly cancel can be off by a larger one. A member with unlike atoms of an element gives the sort that its note names. Unless the quantity names an element, that atom can be of another element from one member to the next, as the one that binds comes first. Outside metals each face has its own zero, its vacuum level, so a change of binding energy between faces includes that of their potentials, and spectra wouldn't show it as it stands. Members can differ in their site and coverage, and their own records have the known errors."], "members": [{"member": "H₂O", "note": "1s of C in C4H13HfN2O, bonded to 3 H and N; the mean of 3 at 290.99 and 1 at 291.53 in r²SCAN; its sort is unchecked against measurements", "r²SCAN": 291.13, "HSE06": 291.15, "PBEsol": 291.1}, {"member": "NH₃", "note": "1s of C in C4H14HfN3, bonded to 3 H and N; its sort is unchecked against measurements", "r²SCAN": 290.85, "HSE06": 290.87, "PBEsol": 290.84}], "agreement": {"margin": 0.1, "all methods": {"on_each_member's_sign": {"agree": 2, "disagree": 0}, "on_each_pair's_order": {"agree": 1, "disagree": 0}}, "HSE06 against r²SCAN": {"on_each_member's_sign": {"agree": 2, "disagree": 0}, "on_each_pair's_order": {"agree": 1, "disagree": 0}, "mean_difference": 0.02, "mean_absolute_difference_as_percent_of_the_mean_size": 0.0, "mean_absolute_difference_in_changes_between_members_as_percent_of_their_mean_size": 0.0}, "PBEsol against r²SCAN": {"on_each_member's_sign": {"agree": 2, "disagree": 0}, "on_each_pair's_order": {"agree": 1, "disagree": 0}, "mean_difference": -0.02, "mean_absolute_difference_as_percent_of_the_mean_size": 0.0, "mean_absolute_difference_in_changes_between_members_as_percent_of_their_mean_size": 7.1}}}, {"quantity": "shift from the substrate's own line, of a surface atom that the species has changed, in eV", "methods_and_checks": ["Plane-wave PAW DFT in VASP 6.6.1, as the difference of total energies with and without a core hole, corrected on a surface for the hole's periodic images. Each functional takes the same structure, which r²SCAN+rVV10 in our DFT code relaxed, mostly from a learned potential's proposal. Each element's binding energies are tied to one measured line, so the functionals' agreement on their size shows little, and it's their changes between members that test them. The runs have a frozen core, and on our test molecules r²SCAN's 2p shifts of Al, Si, P and S were on average 6 to 7% larger than all-electron PySCF's, by up to 0.6 eV, and some metals' were off by as large a share or more. A small shift whose initial- and final-state parts nearly cancel can be off by a larger one. A member with unlike atoms of an element gives the sort that its note names. Unless the quantity names an element, that atom can be of another element from one member to the next, as the one that binds comes first. Outside metals each face has its own zero, its vacuum level, so a change of binding energy between faces includes that of their potentials, and spectra wouldn't show it as it stands. Members can differ in their site and coverage, and their own records have the known errors."], "members": [{"member": "H₂O", "note": "1s of surface O bonded to Si, and to Hf of the species; its sort is unchecked against measurements", "r²SCAN": -1.04, "HSE06": -1.03, "PBEsol": -0.97}, {"member": "NH₃", "note": "1s of surface O bonded to Si, and to Hf of the species; its sort is unchecked against measurements", "r²SCAN": -1.53, "HSE06": -1.53, "PBEsol": -1.47}], "agreement": {"margin": 0.1, "all methods": {"on_each_member's_sign": {"agree": 2, "disagree": 0}, "on_each_pair's_order": {"agree": 1, "disagree": 0}}, "HSE06 against r²SCAN": {"on_each_member's_sign": {"agree": 2, "disagree": 0}, "on_each_pair's_order": {"agree": 1, "disagree": 0}, "mean_difference": 0.005, "mean_absolute_difference_as_percent_of_the_mean_size": 0.4, "mean_absolute_difference_in_changes_between_members_as_percent_of_their_mean_size": 2.0}, "PBEsol against r²SCAN": {"on_each_member's_sign": {"agree": 2, "disagree": 0}, "on_each_pair's_order": {"agree": 1, "disagree": 0}, "mean_difference": 0.065, "mean_absolute_difference_as_percent_of_the_mean_size": 5.1, "mean_absolute_difference_in_changes_between_members_as_percent_of_their_mean_size": 2.0}}}]}